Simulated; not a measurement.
{"formula": "ScTiB4", "space_group": "P6/mmm", "property": "relaxed structure and formation energy", "method": {"name": "r²SCAN", "program": "dft", "known_error": "On alloys and other crystals with few anions or none in our tests, it missed measured formation enthalpies by 0.05 eV per atom and volumes by 1.5% on average. Its competing phases and elements may have used one too. Put on one zero, their energies agreed within 0.13 meV per atom in nine of ten, but about one magnetic run in fifty ended in another state."}, "notes": ["A learned potential took the relaxation's first steps, and DFT finished it. No distortion of lower symmetry was looked for, except any that an order of spins or orbitals brings, so the crystal may be unstable against one.", "The hull is built from a list of measured and predicted phases of these elements, in the same method. Most of those were relaxed by a learned potential and then loosely by DFT, which in a few left the potential's cell as it was.", "In our tests the cohesive energies of 22 transition metals missed by 0.4 eV per atom on average, and a compound carries its elements' errors in proportion.", "The states at the Fermi level are averaged over about 0.1 eV.", "The formation energy is relative to hcp Sc (ferromagnetic in r²SCAN, unlike the real metal; the moments lower that metal by about 40 meV per Sc atom), ω-Ti (lower in r²SCAN than its usual form) and α-rhombohedral B.", "Our list of phases has no other structure of this formula, so none was compared."], "values": {"formation_energy_eV_per_atom": -1.007, "energy_above_hull_meV_per_atom": 2, "cohesive_energy_eV_per_atom": 6.59, "band_gap_eV": 0.0, "states_at_fermi_level_per_eV_per_atom": 0.24, "unenhanced_sommerfeld_coefficient_mJ_per_K2_per_mol_of_atoms": 0.57, "density_g_per_cm3": 4.07, "volume_Å3_per_atom": 9.24, "magnetic_order": "none", "dimensions_of_bonding": 3, "is_polar": false, "nearest_neighbours_Å": {"B–B": 1.77, "Ti–B": 2.39, "Sc–B": 2.52}, "neighbours": {"Sc": "12 B at 2.52 Å, 6 Sc at 3.07 Å and 2 Ti at 3.39 Å", "Ti": "12 B at 2.39 Å, 6 Ti at 3.07 Å and 2 Sc at 3.39 Å", "B": "3 B at 1.77 Å, 3 Ti at 2.39 Å and 3 Sc at 2.52 Å"}, "lowest_mixture_of_other_formulas": [{"formula": "ScB2", "space_group": "P6/mmm", "share_of_atoms": 0.5, "formation_energy_eV_per_atom": -0.903, "structure_is_from": "the Materials Project"}, {"formula": "TiB2", "space_group": "P6/mmm", "share_of_atoms": 0.5, "formation_energy_eV_per_atom": -1.115, "structure_is_from": "the Materials Project"}], "energy_above_that_mixture_meV_per_atom": 2}, "structure": {"cell": {"a": 3.072, "c": 6.784}, "sites": [["Sc", "1a", 0, 0, 0], ["Ti", "1b", 0, 0, 0.5], ["B", "4h", "1/3", "2/3", 0.264]], "relaxed_in": "r²SCAN", "before_relaxation": {"source": "a calculated one, made by putting other elements into a structure from the Materials Project or the Crystallography Open Database and relaxing it with the learned potential PET-OMat", "space_group": "P6/mmm", "cell": {"a": 3.082, "c": 6.766}, "sites": [["Sc", "1a", 0, 0, 0], ["Ti", "1b", 0, 0, 0.5], ["B", "4h", "1/3", "2/3", 0.2635]]}}, "notes_on_the_results": {"notes": ["The relaxed crystal is itself among the listed phases, one from OQMD.", "No lower state came from starting with parallel or opposed spins."]}, "run_times": {"relaxation_and_ground_state": ["r²SCAN single point, 7 runs: from 5 s (6 atoms, 864 k-points, light settings) to 10 s (12 atoms, 432 k-points, spin-polarised, light settings) on 4 vCPUs (AMD EPYC), summing to 57 s.", "r²SCAN single point, 2 runs (12 atoms, 432 k-points, spin-polarised, light settings): 8 to 9 s each on 16 vCPUs (AMD EPYC).", "r²SCAN relaxation (6 atoms, 864 k-points, 7 steps): 11 s on 4 vCPUs (AMD EPYC).", "r²SCAN relaxation (6 atoms, 2,048 k-points, 4 steps): 6 s on 16 vCPUs (AMD EPYC).", "r²SCAN single point with band energies (6 atoms, 1,014 k-points, bands at 300 k-points): 13 s on 4 vCPUs (AMD EPYC).", "Together these used 12 vCPU-minutes."]}}